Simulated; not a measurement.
{"material": "amorphous Al₅₉Ti₃₁Si₁₀ oxide", "family": "optical oxide films and glasses", "design": {"base": "Al", "second": "Ti", "second_percent": 31, "third": "Si", "third_percent": 10, "fourth": null, "fourth_percent": 0}, "nominal_atomic_percent": {"Al": 21.81, "O": 63.03, "Si": 3.7, "Ti": 11.46}, "method": "One cell of this glass, which learned potentials quenched from the melt and DFT then relaxed. One cell's values scatter about the glass's. Springs kept the hot anions from pairing. So fast a quench leaves more disorder than a real glass has, and the composition may really crystallise or unmix. VASP then calculated the cells in r²SCAN+rVV10 at one k-point, without spin. A cell counts as relaxed if no force is over 0.15 eV/Å. A learned potential proposes how the ions follow a strain or a field, and directions in which it slides are pinned. That can leave one cell's modulus a fifth too high. The moduli are Voigt's averages, an upper bound. Neighbours are counted within 1.32 times the cation's usual distance to its three nearest anions, and their means are over the cations. The mean bond length averages each kind of bond's median. The formation energy is from the elements' crystals and molecules, whose runs had their own cutoff and k-meshes, with no correction. The electrons' responses are plain r²SCAN's. The spectrum is of independent electrons on a finer mesh, with the empty bands raised by HSE06's shift. Tauc's line is fitted where α is 30,000 to 200,000 per cm, and no gap is given where it ends well below the cells' lowest transitions. The index is at 633 nm, from ε∞ in a finite field, with that spectrum's dispersion.", "check_against_measurements": {"summary": "Against measurements on dense films and bulk glasses of oxides and oxynitrides, this method's mean error, and its root-mean-square error in a change, were: density 1% low and 5% (45 cases); Young's modulus 18% low and 21% (29 cases); index 1% high and 3% (34 cases); dielectric constant κ 3% low and 37% (76 cases); Tauc gap 13% low and 23% (31 cases, and 1 with no value). Over amorphous materials of all sorts, they were 1% high and 2% for 50 bond lengths, and 1% high and 13% for 53 coordination numbers. No formation energy or thermal conductivity was compared.", "properties": {"density": {"bar": "met", "least_change_taken_as_resolved": "12%"}, "Young's modulus": {"bar": "missed, with an error in a change of 21% (23% among films), against a bar of 11% and 64% for predicting no change", "least_change_taken_as_resolved": "26%"}, "refractive index": {"bar": "missed, with an error in a change of 4.1% among films, against a bar of 3.5% and 19% for predicting no change", "least_change_taken_as_resolved": "7%"}, "dielectric constant κ": {"bar": "missed, with an error in a change of 37% (45% among films), against a bar of 15% and 90% for predicting no change", "least_change_taken_as_resolved": "57%"}, "Tauc gap": {"bar": "missed, with an error in a change of 23%, against a bar of 9% and 39% for predicting no change", "least_change_taken_as_resolved": "26%"}, "mean bond length": {"bar": "missed, with an error in a change of 2.7% among films, against a bar of 2% and 22% for predicting no change", "least_change_taken_as_resolved": "4%"}, "mean coordination number": {"bar": "missed, with an error in a change of 13% (15% among films), against a bar of 10% and 69% for predicting no change", "least_change_taken_as_resolved": "17%"}}}, "atoms_in_the_cell": {"Al": 22, "O": 65, "Si": 4, "Ti": 12}, "density_g_per_cm3": 3.411, "youngs_modulus_gpa": 158.923, "mean_coordination": 4.947, "mean_bond_length_angstrom": 1.85, "formation_energy_ev_per_atom": -3.217, "bulk_modulus_gpa": 135.481, "shear_modulus_gpa": 60.914, "failures": [], "structure_from_the_learned_potential": {"cubic_cell_side_angstrom": 10.431, "positions_angstrom": {"Al": [[1.475, 3.346, 1.604], [4.868, 10.03, 10.386], [3.577, 10.222, 5.065], [8.506, 7.813, 7.411], [0.244, 8.51, 1.863], [5.784, 8.628, 2.968], [10.13, 2.581, 7.611], [3.269, 8.882, 2.263], [2.85, 9.88, 8.127], [7.809, 9.966, 0.688], [6.169, 3.574, 2.589], [6.971, 6.266, 3.764], [5.828, 1.268, 5.069], [9.686, 2.18, 0.258], [6.75, 2.15, 10.239], [9.119, 7.778, 10.172], [5.815, 9.402, 7.442], [2.398, 7.549, 6.518], [6.842, 6.781, 0.631], [5.719, 6.821, 5.986], [3.237, 4.97, 6.667], [4.417, 2.647, 7.608]], "O": [[9.67, 4.361, 7.752], [10.179, 0.609, 7.386], [0.242, 6.88, 2.554], [8.65, 6.283, 0.834], [8.239, 3.117, 9.896], [0.888, 1.647, 1.141], [9.225, 0.537, 9.887], [6.321, 7.055, 2.254], [1.696, 9.551, 1.992], [7.0, 4.669, 7.663], [7.071, 9.843, 2.523], [5.825, 3.082, 0.968], [9.222, 9.023, 1.104], [10.113, 3.882, 1.446], [2.069, 4.985, 2.011], [0.61, 5.961, 9.073], [8.409, 2.265, 7.055], [3.176, 1.363, 8.159], [7.269, 10.289, 7.812], [1.364, 7.492, 4.977], [1.935, 0.256, 4.424], [0.452, 2.44, 9.235], [8.518, 6.628, 8.815], [3.462, 3.281, 6.201], [7.487, 0.53, 5.042], [7.255, 8.341, 10.326], [4.718, 8.878, 1.272], [2.748, 5.043, 4.707], [9.55, 8.788, 8.628], [1.712, 2.675, 3.324], [6.606, 2.114, 3.519], [2.851, 3.268, 0.234], [2.831, 9.309, 6.431], [4.548, 9.459, 8.708], [3.025, 7.13, 2.542], [8.35, 1.453, 1.461], [0.175, 4.885, 3.891], [5.489, 2.625, 9.063], [6.066, 7.702, 4.515], [6.619, 7.802, 7.173], [5.861, 2.539, 6.324], [3.461, 0.6, 0.275], [5.15, 10.289, 6.052], [9.772, 6.752, 6.624], [6.472, 5.341, 5.287], [3.961, 4.388, 8.312], [2.868, 6.619, 10.363], [8.932, 8.96, 6.005], [0.587, 7.869, 0.153], [8.62, 3.613, 4.907], [4.006, 6.623, 6.453], [9.785, 1.453, 3.745], [7.499, 4.786, 2.74], [4.55, 5.249, 1.164], [4.203, 9.313, 3.668], [6.415, 0.435, 0.005], [10.145, 9.341, 3.505], [2.136, 7.983, 8.286], [4.673, 3.867, 3.445], [0.617, 2.859, 6.094], [8.648, 6.816, 3.961], [1.392, 10.267, 9.188], [1.656, 5.723, 6.885], [4.151, 1.443, 4.469], [6.384, 5.401, 10.017]], "Si": [[0.152, 5.667, 7.536], [3.172, 5.988, 1.387], [1.577, 7.142, 9.562], [10.229, 10.268, 8.83]], "Ti": [[1.634, 6.049, 3.736], [7.956, 4.884, 9.112], [3.355, 3.135, 4.311], [0.952, 0.587, 3.09], [10.324, 3.134, 4.543], [4.663, 4.103, 10.089], [9.346, 5.371, 2.321], [9.843, 7.975, 4.715], [7.31, 3.696, 6.181], [8.405, 0.407, 6.613], [7.982, 0.919, 3.169], [2.255, 1.63, 9.885]]}}, "structure_relaxed_by_dft": {"cubic_cell_side_angstrom": 10.414, "positions_angstrom": {"Al": [[1.474, 3.346, 1.593], [4.851, 10.003, 10.374], [3.554, 10.21, 5.064], [8.492, 7.806, 7.415], [0.237, 8.49, 1.868], [5.766, 8.616, 2.96], [10.115, 2.565, 7.589], [3.262, 8.869, 2.257], [2.83, 9.871, 8.114], [7.785, 9.943, 0.688], [6.154, 3.572, 2.591], [6.955, 6.264, 3.748], [5.805, 1.254, 5.058], [9.665, 2.201, 0.266], [6.758, 2.127, 10.238], [9.103, 7.766, 10.17], [5.798, 9.397, 7.439], [2.389, 7.535, 6.511], [6.831, 6.754, 0.622], [5.711, 6.825, 5.977], [3.244, 4.961, 6.649], [4.418, 2.634, 7.599]], "O": [[9.657, 4.346, 7.74], [10.155, 0.613, 7.381], [0.257, 6.852, 2.535], [8.637, 6.292, 0.853], [8.228, 3.115, 9.863], [0.882, 1.638, 1.139], [9.196, 0.547, 9.891], [6.32, 7.05, 2.244], [1.686, 9.529, 2.0], [6.99, 4.649, 7.615], [7.041, 9.84, 2.505], [5.826, 3.073, 0.966], [9.204, 9.023, 1.119], [10.096, 3.869, 1.444], [2.085, 4.971, 2.01], [0.63, 5.917, 9.075], [8.401, 2.269, 7.007], [3.173, 1.36, 8.154], [7.247, 10.304, 7.792], [1.348, 7.47, 4.974], [1.912, 0.273, 4.435], [0.446, 2.438, 9.216], [8.52, 6.601, 8.809], [3.46, 3.268, 6.196], [7.453, 0.497, 5.016], [7.25, 8.315, 10.301], [4.713, 8.854, 1.275], [2.757, 5.038, 4.711], [9.522, 8.777, 8.625], [1.704, 2.661, 3.305], [6.587, 2.126, 3.543], [2.834, 3.257, 0.233], [2.801, 9.297, 6.418], [4.528, 9.442, 8.697], [3.034, 7.115, 2.555], [8.289, 1.499, 1.457], [0.193, 4.873, 3.876], [5.508, 2.615, 9.044], [6.075, 7.709, 4.513], [6.617, 7.799, 7.172], [5.85, 2.52, 6.317], [3.455, 0.591, 0.295], [5.123, 10.273, 6.054], [9.75, 6.735, 6.622], [6.45, 5.341, 5.264], [3.99, 4.389, 8.297], [2.873, 6.633, 10.361], [8.917, 8.946, 6.005], [0.573, 7.851, 0.159], [8.61, 3.618, 4.868], [4.003, 6.626, 6.44], [9.76, 1.439, 3.731], [7.48, 4.778, 2.727], [4.573, 5.248, 1.154], [4.184, 9.297, 3.67], [6.394, 0.421, 0.002], [10.124, 9.299, 3.517], [2.11, 7.973, 8.273], [4.654, 3.868, 3.43], [0.625, 2.842, 6.073], [8.648, 6.775, 3.945], [1.384, 10.251, 9.183], [1.661, 5.712, 6.877], [4.138, 1.438, 4.443], [6.391, 5.375, 9.97]], "Si": [[0.163, 5.654, 7.532], [3.19, 5.977, 1.388], [1.573, 7.128, 9.555], [10.203, 10.259, 8.831]], "Ti": [[1.65, 6.036, 3.724], [7.974, 4.848, 9.047], [3.342, 3.127, 4.304], [0.947, 0.589, 3.081], [10.314, 3.132, 4.523], [4.729, 4.121, 10.053], [9.333, 5.382, 2.332], [9.822, 7.95, 4.732], [7.274, 3.697, 6.116], [8.382, 0.426, 6.589], [7.957, 0.922, 3.166], [2.251, 1.635, 9.892]]}}, "run_times": ["melt and quench on the learned potential PET-MAD-S 1.6 (with VASP's single points, to correct its pressure), 6 runs (100 to 103 atoms): 3,008 to 3,181 s each on 4 vCPUs (Intel Xeon).", "r²SCAN+rVV10 relaxation in VASP, 6 runs (100 to 103 atoms): 377 to 1,950 s each on 16 vCPUs (AMD EPYC, Intel Xeon).", "r²SCAN response to a field in VASP, 4 runs (100 to 103 atoms): 650 to 1,334 s each on 16 vCPUs (AMD EPYC, Intel Xeon).", "r²SCAN+rVV10 force constants in VASP, 4 runs (100 to 103 atoms): 459 to 745 s each on 16 vCPUs (AMD EPYC, Intel Xeon).", "r²SCAN+rVV10 elastic constants in VASP, 6 runs (100 to 103 atoms): 640 to 1,030 s each on 16 vCPUs (AMD EPYC, Intel Xeon).", "HSE06 levels in VASP, 4 runs (100 to 103 atoms): 133 to 236 s each on 16 vCPUs (AMD EPYC, Intel Xeon).", "r²SCAN optical spectrum in VASP, 4 runs (100 to 103 atoms): 321 to 636 s each on 16 vCPUs (Intel Xeon)."]}